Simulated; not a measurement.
{"formula": "PaON", "space_group": "Pnma", "property": "electric field gradients and quadrupole couplings", "method": {"name": "r²SCAN", "program": "dft", "known_error": "In our tests on 74 crystals, 83 quadrupole couplings of various elements lay typically 10% from the measured ones, and within 25% four times in five, though small ones can be far off."}, "notes": ["The gradients are for atoms at rest. Vzz is the tensor's principal value of largest size. A coupling is the size of eQVzz/h, for the isotope's tabulated quadrupole moment Q (Stone, IAEA, INDC(NDS)-0833, 2021). The gradients are calculated with harder PAW data than usual, which can change the gradients at elements other than Pa by about a tenth.", "Spin–orbit coupling is left out, which can move the gradients at and beside Pa. In our tests it moved some heavy elements' by next to nothing, and Bi's in Bi₂Se₃ by over half.", "The remaining notes are on the crystal's structure and ground state.", "Few compounds of Pa have been made, so a missing competing phase is likelier than usual.", "Where empty 5f levels set the gap, that in r²SCAN can be far narrower than a hybrid functional's, and we haven't tested it against measurement."], "caution": "Some of these results are doubtful; see the notes after them.", "values": {"sites": {"Pa": {"Vzz_1e21_V_per_m2": 12.5, "asymmetry": 0.96, "Vzz_axis": "towards a neighbouring O"}, "O": {"Vzz_1e21_V_per_m2": 0.34, "asymmetry": 0.7, "isotope": "17O", "quadrupole_coupling_size_MHz": 0.21, "highest_NQR_line_MHz": 0.058}, "N": {"Vzz_1e21_V_per_m2": -0.27, "asymmetry": 0.56, "isotope": "14N", "quadrupole_coupling_size_MHz": 0.135, "highest_NQR_line_MHz": 0.12}}}, "structure": {"cell": {"a": 7.622, "b": 3.822, "c": 5.416}, "sites": [["Pa", "4c", 0.1259, 0.25, 0.2366], ["O", "4c", 0.3818, 0.25, 0.9865], ["N", "4c", 0.3702, 0.25, 0.4864]], "relaxed_in": "r²SCAN", "starting_structure": "a calculated one from the Alexandria database"}, "ground_state": {"method": "r²SCAN", "program": "dft", "energy_above_hull_meV_per_atom": 0, "magnetic_order": "none"}, "notes_on_the_results": {"notes": ["Where the asymmetry is near 1, Vzz's sign and axis say little."]}, "run_times": {"this_property": ["r²SCAN single point with electric field gradients (12 atoms, 240 k-points, 800 eV cutoff): 49 s on 4 vCPUs (AMD EPYC)."]}}